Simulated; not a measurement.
{"formula": "MgSb2O2(PO4)2", "space_group": "P1", "property": "relaxed structure and formation energy", "method": {"name": "r²SCAN", "program": "dft", "known_error": "On layered and molecular crystals in our tests, it missed measured formation enthalpies by 0.09 eV per atom on average, and without dispersion forces made volumes 4% too large. Its competing phases and elements may have used any of our builds. Put on one zero, their energies agreed within 0.13 meV per atom in nine of ten, but about one magnetic run in fifty ended in another state."}, "notes": ["A learned potential took the relaxation's first steps, and DFT finished it. No distortion of lower symmetry was looked for, except any that an order of spins or orbitals brings, so the crystal may be unstable against one.", "The values with spin–orbit coupling rest on a further run, with no atom moved. All the others leave it out.", "The hull is built from a list of measured and predicted phases of these elements, in the same method. Most of those were relaxed by a learned potential and then loosely by DFT, which in a few left the potential's cell as it was.", "A label such as Sb1 counts that element's sites, in the structure's order.", "The gap in r²SCAN is typically 20 to 30% too narrow, by our tests."], "caution": "Some of these results are doubtful; see the notes after them.", "values": {"formation_energy_eV_per_atom": -2.055, "energy_above_hull_meV_per_atom": 125, "cohesive_energy_eV_per_atom": 4.85, "band_gap_eV": 3.08, "gap_is_direct": false, "least_direct_gap_eV": 3.22, "density_g_per_cm3": 3.88, "volume_Å3_per_atom": 13.99, "magnetic_order": "none", "formation_energy_with_spin_orbit_eV_per_atom": -2.049, "band_gap_with_spin_orbit_eV": 3.07, "least_direct_gap_with_spin_orbit_eV": 3.21, "dimensions_of_bonding": 2, "is_polar": true, "nearest_neighbours_Å": {"P–O": 1.5, "Sb–O": 1.87, "Mg–O": 1.95}, "neighbours": {"Mg": "5 O at 1.95 to 2.18 Å", "Sb1": "6 O at 1.87 to 2.19 Å [SbO₆ octahedron, uneven bonds, angles 80 to 98°]", "Sb2": "6 O (3 at 1.96 to 2.07 and 3 at 2.70 to 2.74 Å) [SbO₃ trigonal pyramid]", "P1 and P2": "4 O at 1.50 to 1.59 Å", "O1 and O7": "1 P at 1.56 to 1.59 Å, 1 Mg at 2.12 to 2.18 Å and 1 Sb at 2.09 to 2.19 Å", "O2, O6, O8 and O10": "1 P at 1.52 to 1.56 Å and 1 Sb at 1.98 to 2.07 Å (P–O–Sb 137 to 153°)", "O3": "2 Sb at 1.87 and 2.70 Å and 1 Mg at 1.95 Å", "O4": "2 Sb at 1.89 and 1.96 Å (143° apart)", "O5 and O9": "1 P at 1.50 to 1.52 Å, 1 Mg at 2.00 to 2.03 Å and 1 Sb at 2.71 to 2.74 Å"}, "shortest_distances_of_other_pairs_Å": {"Mg–Sb": 3.06, "Sb–Sb": 3.65}, "lowest_mixture_of_other_formulas": [{"formula": "SbPO4", "space_group": "P2_1/m", "share_of_atoms": 0.4, "formation_energy_eV_per_atom": -2.025, "structure_is_from": "the Materials Project"}, {"formula": "Mg2P2O7", "space_group": "P2_1/c", "share_of_atoms": 0.244, "formation_energy_eV_per_atom": -2.772, "structure_is_from": "the Materials Project"}, {"formula": "MgSb2O6", "space_group": "P4_2/mnm", "share_of_atoms": 0.2, "formation_energy_eV_per_atom": -1.954, "structure_is_from": "the Materials Project"}, {"formula": "SbO(PO4)", "space_group": "C2/c", "share_of_atoms": 0.156, "formation_energy_eV_per_atom": -1.939, "structure_is_from": "the Materials Project"}], "energy_above_that_mixture_meV_per_atom": 125}, "structure": {"cell": {"a": 5.412, "b": 5.403, "c": 7.944, "alpha": 105.78, "beta": 108.21, "gamma": 93.18}, "sites": [["Mg", "1a", 0, 0, 0], ["Sb", "1a", 0.2627, 0.5949, 0.7933], ["Sb", "1a", 0.2805, 0.6499, 0.3492], ["P", "1a", 0.5624, 0.2006, 0.0175], ["P", "1a", 0.9112, 1.0099, 0.5657], ["O", "1a", 0.017, 0.8879, 0.7267], ["O", "1a", 0.0559, 0.9284, 0.4254], ["O", "1a", 0.1518, 0.6816, -0.0003], ["O", "1a", 0.342, 0.5389, 0.5716], ["O", "1a", 0.3587, 0.2132, 0.1107], ["O", "1a", 0.5015, 0.3497, 0.87], ["O", "1a", 0.5719, 0.9079, 0.9093], ["O", "1a", 0.6156, 0.9263, 0.4713], ["O", "1a", 0.8485, 0.2858, 0.1429], ["O", "1a", 0.9533, 0.3065, 0.6511]], "relaxed_in": "r²SCAN", "before_relaxation": {"source": "a calculated one from the Materials Project", "space_group": "P1", "cell": {"a": 5.495, "b": 5.521, "c": 7.888, "alpha": 106.49, "beta": 107.98, "gamma": 94.16}, "sites": [["Mg", "1a", 0, 0, 0], ["Sb", "1a", 0.2631, 0.5932, 0.7925], ["Sb", "1a", 0.2771, 0.6405, 0.3366], ["P", "1a", 0.568, 0.2099, 0.0197], ["P", "1a", 0.9194, 0.9973, 0.5619], ["O", "1a", 0.0114, 0.8698, 0.7219], ["O", "1a", 0.0772, 0.9334, 0.4277], ["O", "1a", 0.1602, 0.6919, 0.0093], ["O", "1a", 0.3362, 0.5258, 0.5634], ["O", "1a", 0.3631, 0.222, 0.1135], ["O", "1a", 0.5188, 0.3714, 0.8814], ["O", "1a", 0.5692, 0.9198, 0.9037], ["O", "1a", 0.6284, 0.9065, 0.4522], ["O", "1a", 0.8551, 0.2877, 0.1488], ["O", "1a", 0.9598, 0.2903, 0.6626]]}}, "notes_on_the_results": {"notes": ["Through its 5 O, Mg shares edges with 2 Sb and 1 P, and corners with 2 Sb and 2 P. Through its 6 O, each Sb shares an edge with 1 Mg, and corners with 1 Mg, 2 Sb (Sb–O–Sb 141 to 143°) and 4 P. Through its 4 O, P1 shares an edge with 1 Mg, and corners with 1 Mg and 4 Sb. Through its 4 O, P2 shares corners with 1 Mg and 4 Sb.", "The strongest bonds, judged by their lengths, form layers, and the shortest contact between those is Sb–O at 2.70 Å.", "The formation energy is relative to hcp Mg, rhombohedral Sb, black P (measured enthalpies usually start from red P or else from white P, which lies higher) and O₂ molecules.", "Learned potentials relaxed some other structures of this formula and put them higher, and DFT didn't calculate them, so one may still be lower.", "No moments survive from a start with parallel spins.", "The band gap is indirect, from a point near k = (0.4, 0.04, 0.13) to the zone-boundary point k = (0, 0, 0.5). The least direct gap lies at the zone-boundary point k = (0, 0, 0.5). Here k is in the reciprocal axes of the conventional cell."]}, "run_times": {"relaxation_and_ground_state": ["The learned potential PET-MAD, first guess at the structure, which DFT may not use (15 atoms): 20 s on 4 vCPUs (AMD EPYC).", "r²SCAN single point (15 atoms, 54 k-points, spin-polarised): 9 s on 16 vCPUs (AMD EPYC).", "r²SCAN single point (15 atoms, 40 k-points): 16 s on 4 vCPUs (AMD EPYC).", "r²SCAN relaxation, 2 runs (15 atoms): 20 s (54 k-points, 12 steps) and 21 s (245 k-points, 2 steps) on 16 vCPUs (AMD EPYC).", "r²SCAN single point with band energies, 2 runs (15 atoms, 54 k-points): 9 s (bands at 46 k-points) and 18 s (bands at 190 k-points) on 16 vCPUs (AMD EPYC).", "r²SCAN+SOC single point with band energies (15 atoms, 40 k-points, bands at 14 k-points): 15 s on 16 vCPUs (AMD EPYC).", "Together these used 27 vCPU-minutes."]}}